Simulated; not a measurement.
{"formula": "AuP10", "space_group": "P-1", "property": "one free layer's structure and bands, and the energy to peel it off the crystal", "method": {"name": "r²SCAN+rVV10, with HSE06 for the gap that is marked so", "program": "dft", "known_error": "In our tests its exfoliation energies lay within the wide scatter of measurements for three crystals and 35% under the one measurement for a fourth, the gaps of 11 monolayers were on average a fifth narrower than tunnelling spectra give on a substrate (which itself narrows them), and the ionisation energies of three dichalcogenides were within 0.15 eV of the usual values on a substrate, so that with the narrow gaps their affinities came out 0.4 to 0.6 eV too large, while wide-gap BN's ionisation energy was 1.5 eV too small. Those tests were all without HSE06."}, "notes": ["X lies along the layer's a, and Y along its b.", "The layer's other figures leave out spin–orbit coupling.", "The layer was relaxed with about 14 Å of vacuum between its images, keeping its symmetry, and wasn't tested for distortions or unstable vibrations. Its cell is converged to about 0.3% by its stress, with any steps made between relaxations in fixed cells.", "The space group and the ground state are the bulk crystal's, as are the sizes of the errors in the later notes, though their warnings about the method hold for the layer too."], "caution": "Some of these results are doubtful; see the notes after them.", "structure": {"free_layer": {"layer_group_in_its_standard_setting": "p2_1/m11", "cell": {"a": 7.386, "b": 13.092, "gamma": 90.0}, "columns": ["element", "x", "y", "height_Å"], "atoms": [["Au", 0.75, 0.4207, -0.886], ["Au", 0.75, 0.7218, -0.848], ["Au", 0.25, 0.2782, 0.848], ["Au", 0.25, 0.5793, 0.886], ["P", 0.0926, 0.0717, -3.93], ["P", 0.4074, 0.0717, -3.93], ["P", 0.0971, 0.3241, -3.562], ["P", 0.4029, 0.3241, -3.562], ["P", 0.0959, 0.8223, -3.519], ["P", 0.4041, 0.8223, -3.519], ["P", 0.0984, 0.5758, -3.282], ["P", 0.4016, 0.5758, -3.282], ["P", 0.0208, 0.187, -2.427], ["P", 0.4792, 0.187, -2.427], ["P", 0.0232, 0.9591, -2.381], ["P", 0.4768, 0.9591, -2.381], ["P", 0.0335, 0.4402, -2.006], ["P", 0.4665, 0.4402, -2.006], ["P", 0.0373, 0.7092, -1.927], ["P", 0.4627, 0.7092, -1.927], ["P", 0.25, 0.1588, -1.024], ["P", 0.25, 0.983, -0.923], ["P", 0.25, 0.4311, -0.577], ["P", 0.25, 0.7324, -0.481], ["P", 0.75, 0.2676, 0.481], ["P", 0.75, 0.5689, 0.577], ["P", 0.75, 0.017, 0.923], ["P", 0.75, 0.8412, 1.024], ["P", 0.5373, 0.2908, 1.927], ["P", 0.9627, 0.2908, 1.927], ["P", 0.5335, 0.5598, 2.006], ["P", 0.9665, 0.5598, 2.006], ["P", 0.5232, 0.0409, 2.381], ["P", 0.9768, 0.0409, 2.381], ["P", 0.5208, 0.8129, 2.427], ["P", 0.9792, 0.8129, 2.427], ["P", 0.5984, 0.4242, 3.282], ["P", 0.9016, 0.4242, 3.282], ["P", 0.5959, 0.1777, 3.519], ["P", 0.9041, 0.1777, 3.519], ["P", 0.5971, 0.6759, 3.562], ["P", 0.9029, 0.6759, 3.562], ["P", 0.5926, 0.9283, 3.93], ["P", 0.9074, 0.9283, 3.93]], "relaxed_in": "r²SCAN+rVV10"}, "bulk_crystal": {"cell": {"a": 7.367, "b": 11.62, "c": 11.958, "alpha": 67.71, "beta": 83.21, "gamma": 83.88}, "sites": [["Au", "2i", 0.2291, 0.1264, 0.464], ["Au", "2i", 0.2248, 0.8258, 0.7619], ["P", "2i", 0.0625, 0.3158, 0.9173], ["P", "2i", 0.0618, 0.5446, 0.6893], ["P", "2i", 0.0722, 0.826, 0.4589], ["P", "2i", 0.0794, 0.0985, 0.1936], ["P", "2i", 0.1699, 0.8941, 0.2609], ["P", "2i", 0.1791, 0.1242, 0.0029], ["P", "2i", 0.1741, 0.6268, 0.4992], ["P", "2i", 0.1892, 0.3532, 0.7316], ["P", "2i", 0.2276, 0.4325, 0.9754], ["P", "2i", 0.2387, 0.6039, 0.7945], ["P", "2i", 0.2538, 0.2062, 0.2442], ["P", "2i", 0.2525, 0.9002, 0.54], ["P", "2i", 0.4717, 0.9033, 0.2648], ["P", "2i", 0.4878, 0.4296, 0.2936], ["P", "2i", 0.4744, 0.635, 0.5117], ["P", "2i", 0.4813, 0.1442, 0.0066], ["P", "2i", 0.4955, 0.6538, 0.0604], ["P", "2i", 0.4956, 0.1631, 0.5364], ["P", "2i", 0.4983, 0.8901, 0.8001], ["P", "2i", 0.4938, 0.3712, 0.7486]], "relaxed_in": "r²SCAN+rVV10", "starting_structure": "a guess, made by putting other elements into another crystal's structure, and relaxing or resizing it with learned potentials"}}, "values": {"exfoliation_energy_meV_per_Å2": 18.9, "exfoliation_energy_meV_per_atom": 42, "layer_band_gap_eV": 1.18, "layer_gap_is_direct": true, "layer_valence_top_at": "Y", "layer_conduction_bottom_at": "Y", "layer_band_gap_hse06_eV": 1.67, "layer_band_gap_with_spin_orbit_eV": 1.18, "layer_ionisation_energy_eV": 5.15, "layer_electron_affinity_eV": 3.96, "layer_magnetic_order": "none", "layer_thickness_between_outermost_nuclei_Å": 7.86, "layer_strain_when_freed_percent": {"least": -0.8, "greatest": 0.7}, "layer_spacing_in_the_crystal_Å": 9.7, "shortest_contact_between_layers_Å": 3.12}, "ground_state": {"method": "r²SCAN+rVV10", "program": "dft", "energy_above_hull_meV_per_atom": 8, "magnetic_order": "none"}, "notes_on_the_results": {"notes": ["Where the edges lie is less sure than the gap, since other valleys may come close.", "In HSE06, by the DFT code, at the same positions and without spin–orbit coupling, the layer's gap is 1.67 eV, direct or nearly so. The crystal's gap in HSE06 is 1.52 eV.", "In the DFT code's r²SCAN+rVV10, the layer's gap is 1.18 eV with spin–orbit coupling and 1.18 eV without.", "The shortest contact between the crystal's layers is P–P, which may be partly a chemical bond, unlike those in the van der Waals crystals of our tests.", "The remaining notes are on the crystal's structure and ground state.", "At its size, the gap in r²SCAN+rVV10 is typically 20 to 40% too narrow, by our tests, and can be under half the real one."]}, "run_times": {"this_property": ["r²SCAN+rVV10 single point, 22 runs (44 atoms): from 8 s to 22 s (both of those: 18 k-points) on 16 vCPUs (AMD EPYC), summing to 5.4 min.", "r²SCAN+rVV10 relaxation in a fixed cell, 5 runs (44 atoms, 6 k-points, cell with vacuum): from 17 s to 29 s (both of those: 6 steps) on 16 vCPUs (AMD EPYC), summing to 2.1 min.", "r²SCAN+rVV10 single point with band energies, 6 runs (44 atoms, 6 k-points, cell with vacuum): from 26 s (bands at 10 k-points) to 65 s (bands at 42 k-points) on 16 vCPUs (AMD EPYC), summing to 4.4 min.", "HSE06 single point with band energies, 2 runs (44 atoms): 44 s (8 k-points, bands at 6 k-points) and 62 s (4 k-points, bands at 1 k-point, cell with vacuum) on 32 vCPUs (AMD EPYC).", "r²SCAN+rVV10+SOC single point with band energies (44 atoms, 4 k-points, bands at 11 k-points, cell with vacuum): 69 s on 16 vCPUs (AMD EPYC).", "Together these used 4.4 vCPU-hours."]}}